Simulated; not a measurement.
{"formula": "NaCu(IO3)3", "space_group": "P-1", "property": "dielectric response", "method": {"name": "r²SCAN finite displacements for the vibrations and the Born charges, by forces and Berry phases, and HSE06 perturbation theory for the electronic permittivity, at 0 K, in its magnetic order", "program": "dft", "known_error": "In our tests of this method on magnetic insulators in which HSE06 gave a value, most of them with a U, the electronic permittivity was typically 5% from the measured one (12 crystals, whose mean errors reached 10%), and the static one typically 7% (15, many measured at room temperature, whose mean errors reached 21%)."}, "notes": ["Perturbation theory here doesn't take r²SCAN with spin, so the electronic permittivity is HSE06's, on the same structure.", "The indices and the reflectance, at normal incidence, hold well below the gap and above the vibrations, and the polarisability is by Clausius and Mossotti's relation. A single permittivity is a mean over directions, and the single index and the reflectance follow from the mean electronic permittivity. The principal indices are listed lowest first, and the birefringence is their spread.", "Tensors have x along a and y in the plane of a and b, and a Born tensor is that of the atom at its site's listed position, with a row for each direction of the field. An element's sites are numbered in the structure's order.", "The listed frequencies are harmonic, at Γ and transverse, with each degenerate set given once. Stability away from Γ wasn't calculated.", "The values leave out spin–orbit coupling.", "The remaining notes are on the crystal's structure and ground state.", "r²SCAN can choose the wrong magnetic order, or give one to a crystal that really has none."], "caution": "Some of these results are doubtful; see the notes after them.", "structure": {"cell": {"a": 7.288, "b": 7.725, "c": 8.234, "alpha": 70.19, "beta": 73.09, "gamma": 81.11}, "sites": [["Na", "2i", 0.306, 0.2078, 0.137], ["Cu", "1a", 0, 0, 0], ["Cu", "1b", 0, 0, 0.5], ["I", "2i", 0.2341, 0.6372, 0.7945], ["I", "2i", 0.267, 0.7305, 0.2386], ["I", "2i", 0.2995, 0.2173, 0.5934], ["O", "2i", 0.0554, 0.8303, 0.7941], ["O", "2i", 0.0983, 0.2116, 0.7914], ["O", "2i", 0.1542, 0.1998, 0.4511], ["O", "2i", 0.2232, 0.5416, 0.0307], ["O", "2i", 0.241, 0.8637, 0.3942], ["O", "2i", 0.2523, 0.935, 0.0449], ["O", "2i", 0.3033, 0.4624, 0.5116], ["O", "2i", 0.4507, 0.7644, 0.7123], ["O", "2i", 0.4733, 0.2934, 0.8215]], "relaxed_in": "r²SCAN", "starting_structure": "a calculated one from the Materials Project"}, "values": {"static_permittivity": 9.35, "electronic_permittivity": 3.58, "ionic_permittivity": 5.77, "refractive_index": 1.89, "principal_refractive_indices": [1.83, 1.905, 1.937], "birefringence": 0.107, "reflectance_below_the_gap": 0.095, "electronic_polarisability_Å3_per_formula_unit": 23.0, "static_permittivity_tensor": [[10.8, -0.67, -0.97], [-0.67, 7.49, 0.8], [-0.97, 0.8, 9.76]], "electronic_permittivity_tensor": [[3.57, -0.12, -0.01], [-0.12, 3.41, 0], [-0.01, 0, 3.75]], "born_charges_e": [{"site": "Na", "mean": 1.22, "tensor": [[1.25, 0.09, -0.1], [-0.01, 1.19, 0.05], [-0.08, -0.12, 1.23]]}, {"site": "Cu1", "mean": 2.17, "tensor": [[2.02, -0.35, -0.17], [-0.46, 1.89, -0.12], [0.57, -0.59, 2.61]]}, {"site": "Cu2", "mean": 2.25, "tensor": [[2.27, 0.25, 0.17], [-0.2, 2.71, 0.05], [-0.17, 0.56, 1.76]]}, {"site": "I1", "mean": 3.34, "tensor": [[3.43, -0.63, -0.11], [-0.59, 3.01, -0.05], [-0.56, -0.72, 3.58]]}, {"site": "I2", "mean": 4.17, "tensor": [[4.05, -0.89, 0.63], [-0.61, 3.82, -0.25], [0.97, 0.29, 4.65]]}, {"site": "I3", "mean": 3.98, "tensor": [[4.17, 0.51, -0.41], [1.11, 3.21, 0.31], [-0.87, 0.48, 4.56]]}, {"site": "O1", "mean": -1.51, "tensor": [[-1.55, 0.96, -0.08], [0.38, -1.8, -0.05], [-0.17, 0.25, -1.19]]}, {"site": "O2", "mean": -1.76, "tensor": [[-1.97, 0.25, 0.51], [-0.05, -0.94, 0.3], [1.23, -0.26, -2.38]]}, {"site": "O3", "mean": -1.53, "tensor": [[-1.99, -0.47, -0.43], [-1.14, -1.32, -0.51], [-0.42, -0.3, -1.28]]}, {"site": "O4", "mean": -1.66, "tensor": [[-1.06, -0.09, -0.13], [-0.13, -1.21, 0], [-0.54, -0.34, -2.7]]}, {"site": "O5", "mean": -1.66, "tensor": [[-1.11, 0.29, 0.02], [0.1, -1.95, -0.68], [-0.29, -1.23, -1.93]]}, {"site": "O6", "mean": -1.6, "tensor": [[-1.48, 0.67, -0.76], [0.27, -1.38, 0.46], [-0.47, 0.83, -1.95]]}, {"site": "O7", "mean": -1.77, "tensor": [[-0.96, -0.43, -0.02], [0.03, -2.59, 0.79], [-0.1, 0.81, -1.75]]}, {"site": "O8", "mean": -1.62, "tensor": [[-2.03, -0.37, 0.87], [0.1, -0.98, -0.11], [1.22, 0.44, -1.85]]}, {"site": "O9", "mean": -1.81, "tensor": [[-2.89, 0.16, 0.01], [0.88, -1.37, -0.23], [-0.13, -0.12, -1.17]]}], "infrared_active_frequencies_cm-1": [62, 67, 81, 87, 96, 106, 109, 122, 128, 132, 138, 142, 159, 162, 177, 192, 198, 201, 219, 237, 243, 258, 272, 302, 306, 326, 336, 340, 378, 405, 440, 482, 494, 677, 698, 718, 720, 743, 750, 778, 789, 824], "permittivity_that_each_adds": [0.47, 0.17, 0.37, 0.5, 0.06, 0.13, 0.08, 0.5, 0.04, 0.09, 0.25, 0.12, 0.18, 0.22, 0.15, 0.05, 0.01, 0.23, 0.08, 0.08, 0.03, 0.04, 0.36, 0.07, 0.02, 0.05, 0.18, 0.15, 0.1, 0.08, 0.04, 0.05, 0.04, 0.19, 0.17, 0.19, 0.09, 0.05, 0.04, 0.02, 0.01, 0.03], "other_optical_frequencies_cm-1": [44, 60, 69, 78, 84, 97, 104, 104, 119, 129, 144, 152, 162, 170, 174, 183, 195, 212, 240, 255, 272, 311, 323, 328, 332, 372, 387, 407, 432, 468, 661, 685, 719, 745, 758, 762, 776, 786, 826], "highest_polar_longitudinal_frequency_cm-1": 848}, "ground_state": {"method": "r²SCAN", "program": "dft", "energy_above_hull_meV_per_atom": 0, "magnetic_order": "ferrimagnetic"}, "notes_on_the_results": {"notes": ["Of the 5.77 that the ions add to the mean permittivity, 0.50 comes from the vibration at 122 cm⁻¹ (kinetic energy 50% O, 19% Cu, 15% Na and 15% I), 0.50 from that at 87 cm⁻¹ (44% I, 32% O and 22% Cu) and 0.47 from that at 62 cm⁻¹ (50% O and 42% I). The polar vibrations' mean frequency, weighted by what each adds and taken over inverse squares, is 118 cm⁻¹.", "The lowest optical vibration's kinetic energy is 69% I and 29% O, and the highest one's 90% O and 10% I.", "Where the gap without exact exchange is narrow or closed, as it is here, HSE06's electronic permittivity can be far off.", "The structure's symmetry forbids piezoelectricity.", "For comparison, the crystal was relaxed again and calculated wholly in PBEsol, with a U of 7 eV on Cu. Its volume there is 1.0% smaller. Its gap on the k-mesh is then 1.86 eV. That gives a mean electronic permittivity of 4.41 and a static one of 12.7, with the lowest vibration at 52 cm⁻¹. That relaxation, and any run in PBEsol with phonons or Berry phases, count in this record's times, but not in its values.", "The remaining notes are on the crystal's structure and ground state.", "Its opposed Cu moments are equal, as in an antiferromagnet, and it counts as ferrimagnetic only because no symmetry relates their sites.", "Without a U, the gap in r²SCAN of a compound with moments on an open d shell can be several times too narrow."]}, "run_times": {"this_property": ["r²SCAN finite-difference Γ-point phonons with their ground state (28 atoms, 60 k-points, spin-polarised): 28 min on 16 vCPUs (AMD EPYC).", "r²SCAN single point with Berry-phase polarisation, 85 runs (28 atoms, 5×5×5 k-mesh, spin-polarised): 30 s to 3.0 min each on 16 vCPUs, summing to 1.8 h.", "HSE06 single point (28 atoms, 3×3×3 k-mesh, spin-polarised): 1.7 min on 16 vCPUs (AMD EPYC).", "HSE06 DFPT permittivity and Born charges with their ground state (28 atoms, 3×3×3 k-mesh, further k-points of its own for the field's response, spin-polarised): 26 min on 32 vCPUs (Intel Xeon).", "PBEsol+U single point, 3 runs (28 atoms, spin-polarised): from 12 s (36 k-points) to 41 s (120 k-points) on 16 vCPUs, summing to 76 s.", "PBEsol+U search for the lowest filling of the orbitals (28 atoms, 8 k-points, spin-polarised, light settings): 29 s on 4 vCPUs (Intel Xeon).", "PBEsol+U relaxation (28 atoms, 36 k-points, spin-polarised, 18 steps): 52 s on 16 vCPUs (AMD EPYC).", "PBEsol+U single point with band energies, 3 runs (28 atoms, 120 k-points, spin-polarised): from 26 s (bands at 15 k-points) to 1.8 min (bands at 59 k-points) on 16 vCPUs, summing to 3.4 min.", "PBEsol+U DFPT Γ-point phonons, permittivity and Born charges with their ground state (28 atoms, 45 k-points, further k-points of its own for the field's response, spin-polarised): 8.1 min on 16 vCPUs (Intel Xeon).", "PBEsol+U DFPT Γ-point phonons with their ground state (28 atoms, 150 k-points, spin-polarised): 15 min on 16 vCPUs (AMD EPYC).", "Together these used 59 vCPU-hours."]}}